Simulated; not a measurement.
{"formula": "ZnInGaO4", "space_group": "R3m", "property": "a dopant's or impurity's charge states, levels and formation energy", "of": {"defect": "B on Zn's site"}, "series": ["Guests on Zn's site in ZnInGaO4 (R3m)", "B on Zn's site in different crystals"], "results": {"r²SCAN": {"method": {"name": "r²SCAN supercell at one k-point, searched from several starting structures in PBEsol, corrected for its size, and set against HSE06's band edges, with the energies of the states that are stable or nearly so from a larger supercell of 175 atoms", "program": "VASP 6.6.1 for the supercells and the alignment of the band edges, and our DFT code for the host's permittivities, gap in HSE06 and competing phases, with our own scripts for the search, the relaxations and the size correction", "known_error": "As it's run here, 16 levels of single donors were 0.12 eV from measured ones on average, or 39% of their mean depth. It gave no value for 4 more, which may be the harder ones. The tests of the method as it's run here weren't blind: the calculation, and our rules for which values count, were refined after results on those cases had been seen, though nothing was fitted to them. With earlier builds and no larger supercell, a blind test missed our pass mark on 20 donors, whose depths were 0.15 eV from measured ones on average (75% of the mean depth). Formation energies were checked only for 8 interstitial 3d metals in Si, and were 0.43 eV (16%) from measured ones on average, and mostly too low.", "formation_energies": "They are VASP's, all raised by 0.08 eV, which is our DFT code's difference from it on single points at a charge of +1, each with its own elements. That is because VASP's PAW files here are lighter."}, "values": {"host_band_gap_in_HSE06_eV": 3.03, "stable_charges": [1, 0], "further_charges_may_be_stable": true, "transition_levels": [{"charges": "+1/0", "rests_on": "a hydrogen-like model with r²SCAN's band mass", "above_valence_band_eV": 3.0, "below_conduction_band_eV": 0.03, "kind": "shallow donor"}], "formation_energy_with_fermi_level_at_valence_band_top_eV": {"+1": -1.26, "0": 1.74}, "formation_energy_with_fermi_level_in_mid_gap_eV": 0.26, "growth_for_these_energies": {"favours_the_defect": "most", "chemical_potentials_from_elements_at_0_K_eV": {"B": -2.19, "Zn": -0.21}, "in_equilibrium_with": ["the phases into which the crystal would decompose, in its place", "solid InO from Alexandria", "solid ZnO from the Materials Project", "solid In₂O₃ from the Materials Project", "solid InBO₃ from the Materials Project"]}}, "bader_charges": {"method": "Bader's partition of r²SCAN's density in our DFT code, on VASP's structures and spins, in units of e. They are usually much smaller than formal charges.", "by_the_cell's_charge": {"+1": {"guest": 2.4, "atom_that_it_replaces": 1.32, "nearest_neighbours": [{"element": "O", "count": 4, "mean_charge": -1.43, "in_the_perfect_crystal": -1.31}]}}}, "second_code": {"method": "Our DFT code repeated the stable states in r²SCAN as single points on VASP's structures and spins, with its own PAW files and its own energies of the elements. It then searched each for a lower electronic state, with the spin free and the atoms held. The structures, the band edges, any change in a larger supercell and any hydrogen-like estimate are taken from the first calculation, so those aren't checked.", "formation_energy_from_the_elements_in_mid_gap": {"VASP_eV": -1.8, "dft_eV": -1.72, "difference_as_percent": 4.4}, "search_by_charge": {"+1": "It found no state more than 0.05 eV lower."}}}, "HSE06": {"method": {"name": "HSE06 supercell at one k-point, with the atoms relaxed from where r²SCAN left them after a search in PBEsol, and corrected for its size, with r²SCAN's changes of energy in a larger supercell of 175 atoms", "program": "Our DFT code, after the semilocal runs in VASP 6.6.1, with our own scripts for the search, the relaxations and the size correction", "known_error": "As it's run here, 19 levels of single donors were 0.10 eV from measured ones on average, or 32% of their mean depth. It gave no value for 1 more, which may be the harder ones. The tests of the method as it's run here weren't blind: the calculation, and our rules for which values count, were refined after results on those cases had been seen, though nothing was fitted to them. With an earlier build of VASP, no larger supercell and the atoms held, a blind test missed our pass mark on 20 donors, whose depths were 0.13 eV from measured ones on average (59% of the mean depth)."}, "values": {"host_band_gap_eV": 3.06, "stable_charges": [1, 0], "further_charges_may_be_stable": true, "transition_levels": [{"charges": "+1/0", "rests_on": "a hydrogen-like model with r²SCAN's band mass", "above_valence_band_eV": 3.03, "below_conduction_band_eV": 0.03, "kind": "shallow donor"}]}}, "DD-RSH-CAM": {"method": {"name": "DD-RSH-CAM supercell at one k-point, with the atoms relaxed from where r²SCAN left them after a search in PBEsol, and corrected for its size, with r²SCAN's changes of energy in a larger supercell of 175 atoms", "program": "Our DFT code, after the semilocal runs in VASP 6.6.1, with our own scripts for the search, the relaxations and the size correction", "known_error": "As it's run here, 20 levels of single donors were 0.15 eV from measured ones on average, or 50% of their mean depth, and mostly too deep. The tests of the method as it's run here weren't blind: the calculation, and our rules for which values count, were refined after results on those cases had been seen, though nothing was fitted to them. With an earlier build of VASP, no larger supercell and the atoms held, a blind test missed our pass mark on 17 donors, whose depths were 0.19 eV from measured ones on average (79% of the mean depth)."}, "values": {"host_band_gap_eV": 4.49, "stable_charges": [1, 0], "further_charges_may_be_stable": true, "transition_levels": [{"charges": "+1/0", "rests_on": "a hydrogen-like model with r²SCAN's band mass", "above_valence_band_eV": 4.46, "below_conduction_band_eV": 0.03, "kind": "shallow donor"}]}}}, "agreement": "The functionals r²SCAN, HSE06 and DD-RSH-CAM agree that this defect can turn positive (a donor level), and that it is stable at a charge of +1 and 0. A level counts here however deep it is, and needn't dope the crystal. Further charges may be stable in each. The one level that can be compared is (+1/0): r²SCAN, HSE06 and DD-RSH-CAM make it shallow by the same hydrogen-like model, and differ by under 1% of the gap. These results aren't independent: the hybrids start from r²SCAN's structures and spins, or from each other's, and try no other charge, and r²SCAN takes HSE06's band edges.", "formation_energy_from_the_elements_in_mid_gap": {"about": "The guest comes from its element at 0 K, and any atom that it replaces returns to its own, so no compound limits their chemical potentials. The Fermi level is in the middle of HSE06's gap, and each method has its own lowest charge there. The elements have r²SCAN's structures and magnetic orders in each method, but for weak moments and moves worth under 0.05 eV, and any change that r²SCAN found in a larger supercell is added in each. Unless it's noted otherwise, the r²SCAN and rev-vdW-DF2 values are VASP's, shifted by our DFT code's difference from it on single points in r²SCAN. The HSE06 value comes from the same code and supercells as its levels, with no dispersion forces. The rev-vdW-DF2 value comes from single points in VASP on r²SCAN's structures and spins, at each charge within 0.5 eV of the lowest in r²SCAN. HSE06's and rev-vdW-DF2's formation energies haven't been checked against measurements.", "r²SCAN": {"program": "VASP, shifted towards our DFT code", "charge": 1, "energy_eV": -1.72}, "HSE06": {"program": "our DFT code", "charge": 1, "energy_eV": -1.8, "by_charge_with_fermi_level_at_valence_band_top_eV": {"+1": -3.33}}, "rev-vdW-DF2": {"program": "VASP, shifted towards our DFT code", "charge": 1, "energy_eV": -2.13}, "agreement": {"on_the_sign": "they agree", "spread_eV": 0.41, "spread_as_percent_of_the_mean_size": 22}}, "explaining_quantities": {"about": "These are for the first supercell, and the charges that came out stable, except those whose energy is only an estimate. Each functional relaxes from the last one's structure, and stops once it's predicted to gain under 8 meV more (16 in r²SCAN, after its first step), so distances may be a few hundredths of an Å off its own minimum, or still the last one's. One k-point can split bonds that should be equal, by as much as 6% for a soft centre in a narrow gap, and so a splitting of that size doesn't show a real distortion. A guest's move off its site may be false too. Orbitals are Kohn–Sham ones at the supercell's one k-point, which misses the band edges, and count from that functional's own valence-band top with no correction for the cell's charge, so they aren't transition levels. The nearest atoms needn't all be bonded.", "host_band_edges_on_r²SCAN's_structure_with_the_mean_potentials_aligned": {"r²SCAN": {"valence_band_top_eV": 0.0, "conduction_band_bottom_eV": 1.76}, "HSE06": {"valence_band_top_eV": -0.96, "conduction_band_bottom_eV": 2.07}}, "host_static_permittivity_in_r²SCAN_principal_values": [9.4, 9.4, 13.0], "r²SCAN": {"moments_and_shares": "within VASP's atomic spheres", "nearest_atoms_of_the_replaced_atom_Å": {"O": [1.97, 1.99, 1.99, 1.99]}, "by_charge": {"+1": {"nearest_atoms_Å": {"O": [1.55, 1.55, 1.56, 1.56]}, "guest_off_its_site_Å": 0.05, "largest_move_of_a_host_atom_Å": 0.46, "the_cell's_moment_μB": 0, "highest_filled_orbital": {"eV": -0.21, "percent_on_the_guest": 0}, "lowest_empty_orbital": {"eV": 2.58, "percent_on_the_guest": 0}}}}, "HSE06": {"moments_and_shares": "Hirshfeld's and Voronoi's, in our DFT code", "nearest_atoms_of_the_replaced_atom_Å": {"O": [1.98, 2.0, 2.0, 2.0]}, "by_charge": {"+1": {"nearest_atoms_Å": {"O": [1.54, 1.54, 1.55, 1.56]}, "guest_off_its_site_Å": 0.06, "largest_move_of_a_host_atom_Å": 0.47, "the_cell's_moment_μB": 0, "highest_filled_orbital": {"eV": -0.17, "percent_on_the_guest": 0}, "lowest_empty_orbital": {"eV": 3.9, "percent_on_the_guest": 0}}}}, "DD-RSH-CAM": {"moments_and_shares": "Hirshfeld's and Voronoi's, in our DFT code", "nearest_atoms_of_the_replaced_atom_Å": {"O": [1.99, 2.0, 2.0, 2.0]}, "by_charge": {"+1": {"nearest_atoms_Å": {"O": [1.54, 1.54, 1.55, 1.55]}, "guest_off_its_site_Å": 0.05, "largest_move_of_a_host_atom_Å": 0.48, "the_cell's_moment_μB": 0, "highest_filled_orbital": {"eV": -0.05, "percent_on_the_guest": 0}, "lowest_empty_orbital": {"eV": 5.39, "percent_on_the_guest": 0}}}}}, "structure": {"host": {"relaxed_in": "r²SCAN", "relaxed_by": "our DFT code", "cell": {"a": 3.311, "c": 25.765}, "sites": [["Zn", "3a", 0, 0, 0], ["In", "3a", 0, 0, 0.2157], ["Ga", "3a", 0, 0, 0.4317], ["O", "3a", 0, 0, 0.0977], ["O", "3a", 0, 0, 0.3553], ["O", "3a", 0, 0, 0.5074], ["O", "3a", 0, 0, 0.9235]], "starting_structure": "a calculated one from the Materials Project"}, "defect_in_r²SCAN": {"supercell_vectors_Å": [[-4.966, -8.601, 0.0], [4.966, -8.601, 0.0], [-1.655, -4.779, 8.588]], "the_16_nearest_atoms_from_the_guest_by_charge_Å": {"+1": [["O", 0.0, 1.46, 0.5], ["O", -1.27, -0.73, 0.5], ["O", 1.27, -0.74, 0.52], ["O", 0.0, 0.0, -1.56], ["O", -0.01, 0.0, 2.84], ["Ga", 1.6, -0.93, 2.59], ["Ga", -1.61, -0.94, 2.6], ["Ga", 0.01, 1.86, 2.6], ["Zn", 1.61, -2.82, 0.07], ["Zn", 3.24, 0.02, 0.07], ["Zn", -3.26, 0.02, 0.08], ["Zn", -1.65, 2.81, 0.08], ["Zn", 1.64, 2.82, 0.07], ["Zn", -1.62, -2.84, 0.07], ["In", 0.0, 1.91, -2.87], ["In", -1.66, -0.95, -2.87]]}}}, "notes": {"on all the methods": ["Charges from +1 to −1 were calculated, in a supercell of 63 atoms whose images lie 9.9 Å apart. There, at one mean-value k-point, away from Γ, VASP relaxed 23 defect structures with PBEsol, and then, with r²SCAN, the best at each charge that the defect held. A relaxation stops, often at its first step in the second functional, once it is predicted to gain under 4 meV more in the first or 8 meV in the second (16 after its first step), and that gain is counted. One that runs out of steps may have up to 50 meV left. The size correction (after Kumagai and Oba) uses a static permittivity of 9.4 to 13.0 by axis. Of the structures in PBEsol, 12 began from random distortions, at a charge of +1. Where PBEsol left other forms near the best there, the lowest few were relaxed in r²SCAN too. That stage found no clearly lower state that is counted. Since the first supercell's size can decide between close structures, two more of them, at a charge of +1, were relaxed in r²SCAN in a larger one too. Of those, one gave no usable energy. No clearly lower state came of that.", "At a charge of −1 the extra electrons spread widely from each of the search's usual starting structures that settled in PBEsol, whose conduction band lies too low. So four distorted starting structures were relaxed again at a k-point where that band lies 1.12 eV higher. None gave a settled structure with those electrons localised in the gap. A DX centre isn't ruled out.", "Only the nearest neighbours are listed, so longer bonds may be left out.", "Every value leaves out spin–orbit coupling, which in r²SCAN narrows the host's gap by 0.02 eV (1%).", "The host was relaxed with its symmetry kept. On a coarser k-mesh that both codes took, VASP's gap with the supercell's PAW files differs from our DFT code's in HSE06 by −0.051 eV (−1.7%), and in DD-RSH-CAM by −0.065 eV (−1.5%). The conduction-band bottom is set by our DFT code's gap, so depths below it from VASP's cells would change by as much against VASP's own.", "DD-RSH-CAM's share of exact exchange comes from the electronic permittivity in r²SCAN, and wasn't made self-consistent. Fitted to the screening in the random-phase approximation on r²SCAN's bands, its inverse range is 1.45 Å⁻¹.", "The search can still miss a lower structure. In 91 settled defects of a random sample, twelve further random starting structures at each charge that they held lowered the least energy at some Fermi level by over 0.1 eV in 11, in r²SCAN's first supercell. The median of those falls was 0.4 eV (17% of the gap), and the largest 1.9 eV. Counting unstable charges too, 27 of 424 states fell by over 0.1 eV. This record's values include no such further random structures.", "To scale any error here, 0.1 eV is 3.3% of this crystal's gap in HSE06. The tests and other runs of ours that the methods' notes cite mostly used earlier builds of the programs."], "on r²SCAN": ["Aligned by the mean electrostatic potential, HSE06's valence-band top lies 0.96 eV below r²SCAN's, and its conduction-band bottom 0.32 eV above r²SCAN's, whose gap is 1.76 eV with the supercell's settings. Unless it is said below, a deep level stays put while those edges move, so its depth changes by that edge's shift.", "With r²SCAN, VASP also relaxed the states that are stable or nearly so in a larger supercell, of 175 atoms whose images lie 12.8 Å apart, and corrected them likewise. That changed their energies by −0.11 eV at +1. The results include those changes, while the structures are the first cell's. Any other charge takes the change of the nearest one that was repeated. Counting from the valence-band top, the first cell alone gave (+1/0) shallow, about 0.029 eV from the conduction-band bottom by a hydrogen-like model. A still larger cell might move the formation energy by up to as much again, either way.", "The level (+1/0) is shallow: no deeper state of its electron was found by a search that began in PBEsol, and a hydrogen-like model with a calculated band mass of 0.23 free-electron masses binds it by roughly 0.029 eV.", "At a charge of +1, it has 4 O at 1.55 Å, where Zn had 4 O at 1.99 Å.", "These energies put the crystal 22 meV per atom above its competing phases of other formulas, which is within the functional's error, so it is taken as level with them, which narrows the chemical potentials' range or fixes them.", "O₂ is taken as no richer than at 1000 K and 1 bar, and all else is at 0 K. With the Fermi level less than 1.26 eV above the valence-band top its energy is below zero, so it would form until it had pushed the Fermi level back.", "HSE06 often makes so wide a gap too narrow, by a few tenths of an eV or, in the widest, by over 2 eV, so levels may lie further from one edge or both than is given, and one just inside the true gap may be missed. The edges' error also passes into the formation energies of charged states, and of those with a shallow or localised carrier.", "The chemical potentials rest on energies at 0 K in r²SCAN, by our DFT code, of the elements, the host and any competing phases, each relaxed within its symmetry and searched for lower magnetic states in small cells. Those phases were picked from lists of known and predicted crystals by earlier calculations and learned potentials' estimates, so one may have been missed. Unmeasured cells that seem to be only the host with a little of the guest weren't counted.", "The potentials depend on a compound of which our lists have no measured structure. If it isn't really so stable, the defect would usually cost less."], "on HSE06": ["Our DFT code then relaxed the perfect cell and two of the defect's structures in HSE06, on the same lattice. The perfect cell's atoms moved by up to 0.01 Å, which gained 0.02 eV, and the defect's structures were given the same moves beforehand. The valence-band top and the gap of 3.06 eV are HSE06's by our DFT code for the crystal's own cell, whose atoms were relaxed likewise, but on a k-mesh and with its symmetry kept. That widened the gap by 0.03 eV.", "At each structure's end our DFT code searched for a lower electronic state, with the net spin free. The atoms were held in that search, so it can miss a state that is lower only once they have moved. For the states that count it found none more than 0.03 eV lower.", "With r²SCAN, VASP also relaxed the states that are stable or nearly so in a larger supercell, of 175 atoms whose images lie 12.8 Å apart, and corrected them likewise. That changed their energies by −0.11 eV at +1. HSE06 wasn't run in that cell, and its energies at those charges are given the same changes. Any other charge takes the change of the nearest one that was repeated.", "As the Fermi level rises through the gap, the defect's charge goes from +1 to 0. (+1/0) is shallow: no deeper state of its electron was found, and a hydrogen-like model with a calculated band mass of 0.23 free-electron masses binds it by roughly 0.029 eV. No negative state was found to be stable in the gap.", "Counting from the valence-band top, the study from r²SCAN's energies, in HSE06's gap of 3.03 eV on r²SCAN's structure, has (+1/0) shallow, about 0.029 eV from the conduction-band bottom by a hydrogen-like model.", "At a charge of +1, it has 4 O at 1.55 Å, where Zn had 4 O at 1.99 Å.", "In HSE06 some of the charge is in a band at a charge of 0, so that state is left out.", "The defect's own relaxation in HSE06 gained 0.05 eV at +1.", "These further numbers aren't settled. A state at a charge of 0 isn't counted, since some of the charge is in a band. If it is counted, then by HSE06's own states, at +1 and 0, (+1/0) lies 0.53 eV inside the conduction band. The energy of so spread an electron depends on the cell. At its one k-point, the perfect crystal's lowest empty level lies 0.99 eV above the conduction-band bottom, and the electron gains up to 0.18 eV by exchange with itself.", "A shallow level's depth isn't the hybrid's own, since the model takes the mass and permittivity that the study in r²SCAN used. HSE06 often makes so wide a gap too narrow, by a few tenths of an eV or, in the widest, by over 2 eV, so levels may lie further from one edge or both than is given, and one just inside the true gap may be missed."], "on DD-RSH-CAM": ["Our DFT code then relaxed the perfect cell and two of the defect's structures in DD-RSH-CAM, on the same lattice. The perfect cell's atoms moved by up to 0.02 Å, which gained 0.06 eV, and the defect's structures were given the same moves beforehand. The valence-band top and the gap of 4.49 eV are DD-RSH-CAM's by our DFT code for the crystal's own cell, whose atoms were relaxed likewise, but on a k-mesh and with its symmetry kept. That widened the gap by 0.06 eV. DD-RSH-CAM's share of exact exchange falls from 100% at short range to 24% at long range, which is the inverse of the crystal's electronic permittivity, and is half way between at 0.3 Å.", "At each structure's end our DFT code searched for a lower electronic state, with the net spin free. The atoms were held in that search, so it can miss a state that is lower only once they have moved. For the states that count it found none more than 0.03 eV lower.", "With r²SCAN, VASP also relaxed the states that are stable or nearly so in a larger supercell, of 175 atoms whose images lie 12.8 Å apart, and corrected them likewise. That changed their energies by −0.11 eV at +1. DD-RSH-CAM wasn't run in that cell, and its energies at those charges are given the same changes. Any other charge takes the change of the nearest one that was repeated.", "As the Fermi level rises through the gap, the defect's charge goes from +1 to 0. (+1/0) is shallow: no deeper state of its electron was found, and a hydrogen-like model with a calculated band mass of 0.23 free-electron masses binds it by roughly 0.029 eV. No negative state was found to be stable in the gap.", "Counting from the valence-band top, the study from r²SCAN's energies, in HSE06's gap of 3.0 eV, has (+1/0) shallow, about 0.029 eV from the conduction-band bottom by a hydrogen-like model.", "At a charge of +1, it has 4 O at 1.54 Å, where Zn had 4 O at 2.00 Å.", "In DD-RSH-CAM some of the charge is in a band at a charge of 0, so that state is left out.", "The defect's own relaxation in DD-RSH-CAM gained 0.08 eV at +1.", "These further numbers aren't settled. A state at a charge of 0 isn't counted, since some of the charge is in a band. If it is counted, then by DD-RSH-CAM's own states, at +1 and 0, (+1/0) lies 0.25 eV inside the conduction band. The energy of so spread an electron depends on the cell. At its one k-point, the perfect crystal's lowest empty level lies 1.03 eV above the conduction-band bottom, and the electron gains up to 0.48 eV by exchange with itself.", "A shallow level's depth isn't the hybrid's own, since the model takes the mass and permittivity that the study in r²SCAN used. In our tests on oxides of Zn, Cd or main-group metals, DD-RSH-CAM's gap was usually wider than the measured one, in nine of them by 0.7 eV on average. So this gap may be too wide, and levels may lie nearer one edge or both than is given."]}, "run_times": ["HSE06 single point, with a search for lower states, in our DFT code (63 atoms): 18 s on one H100.", "HSE06 relaxation, with a search for lower states, in our DFT code (63 atoms): 13 s on one H100.", "HSE06 band edges of the host in our DFT code (7 atoms): 11 s on 16 vCPUs (AMD EPYC).", "HSE06 relaxation of the host's own cell in our DFT code (7 atoms): 36 s on 8 vCPUs (AMD EPYC).", "HSE06 band edges of the host in our DFT code (7 atoms): 19 s on 8 vCPUs (AMD EPYC).", "HSE06 relaxation, with a search for lower states, in our DFT code, 2 runs (63 atoms): 216 to 350 s each on 8 vCPUs (AMD EPYC).", "DD-RSH-CAM single point, with a search for lower states, in our DFT code (63 atoms): 24 s on one H100.", "DD-RSH-CAM relaxation, with a search for lower states, in our DFT code (63 atoms): 16 s on one H200.", "DD-RSH-CAM band edges of the host in our DFT code (7 atoms): 19 s on 16 vCPUs (AMD EPYC).", "DD-RSH-CAM relaxation of the host's own cell in our DFT code (7 atoms): 60 s on 8 vCPUs (AMD EPYC).", "DD-RSH-CAM band edges of the host in our DFT code (7 atoms): 63 s on 8 vCPUs (Intel Xeon).", "DD-RSH-CAM relaxation, with a search for lower states, in our DFT code, 2 runs (63 atoms): 308 to 1,014 s each on 8 vCPUs (AMD EPYC, Intel Xeon).", "HSE06 single point of a reference in our DFT code, 2 runs (2 to 12 atoms): 20 to 28 s each on 8 vCPUs (AMD EPYC).", "r²SCAN single point, with a search for lower states, in our DFT code, 2 runs (63 atoms): 24 to 36 s each on 8 vCPUs (AMD EPYC).", "r²SCAN single point of a reference in our DFT code, 2 runs (2 to 12 atoms): 4 to 6 s each on 8 vCPUs (AMD EPYC)."]}